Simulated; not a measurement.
{"formula": "SrSc2O4", "space_group": "Pnma", "property": "point defect", "of": {"defect": "La on Sr's site"}, "method": {"name": "r²SCAN supercell at one k-point, searched from several starting structures in PBEsol, corrected for its size, and set against HSE06's band edges", "program": "VASP 6.6.1, with our DFT code for the band edges and the permittivity, and pydefect 0.10.1 for the correction"}, "notes": ["Charges from +1 to −1 were calculated, in a supercell of 84 atoms whose images lie 9.6 Å apart. There, at one mean-value k-point, away from Γ, VASP relaxed ten defect structures with PBEsol, and then, with r²SCAN, the best at each charge that the defect held. A relaxation stops, often at its first step in the second functional, once it is predicted to gain under 4 meV more in the first or 8 meV in the second, and that gain is counted. One that runs out of steps may have up to 50 meV left. The size correction (after Kumagai and Oba) uses a static permittivity of 16 to 21 by axis.", "The remaining notes are on the crystal's structure and ground state.", "The gap in r²SCAN is typically 20 to 30% too narrow, by our tests."], "caution": "Some of these results are doubtful; see the notes after them.", "structure": {"cell": {"a": 9.696, "b": 3.186, "c": 11.295}, "sites": [["Sr", "4c", 0.2447, 0.25, 0.1537], ["Sc", "4c", 0.0697, 0.25, 0.39], ["Sc", "4c", 0.0787, 0.25, 0.8939], ["O", "4c", 0.0745, 0.25, 0.5737], ["O", "4c", 0.2925, 0.25, 0.8403], ["O", "4c", 0.3835, 0.25, 0.5205], ["O", "4c", 0.4782, 0.25, 0.2834]], "relaxed_in": "r²SCAN", "starting_structure": "a calculated one from the Alexandria database"}, "values": {"host_band_gap_eV": 5.15, "stable_charges": [1, 0], "further_charges_may_be_stable": true, "transition_levels": [{"charges": "+1/0", "above_valence_band_eV": null, "below_conduction_band_eV": null}], "formation_energy_with_fermi_level_at_valence_band_top_eV": {"+1": -4.07, "0": null}, "formation_energy_with_fermi_level_in_mid_gap_eV": -1.49, "growth_for_these_energies": {"favours_the_defect": "most", "chemical_potentials_from_elements_at_0_K_eV": {"La": -0.16, "Sr": 0.0}, "in_equilibrium_with": ["elemental Sr", "solid Sc₂O₃ from the Materials Project", "solid LaScO₃ from the Materials Project"]}}, "ground_state": {"method": "r²SCAN", "program": "our DFT code", "energy_above_hull_meV_per_atom": 0, "magnetic_order": "none"}, "notes_on_the_results": {"notes": ["Aligned by the mean electrostatic potential, HSE06's valence-band top lies 0.71 eV below r²SCAN's, and its conduction-band bottom 0.43 eV above r²SCAN's, whose gap is 4.01 eV with the supercell's settings. Unless it is said below, a deep level stays put while those edges move, so its depth changes by that edge's shift.", "The level (+1/0) isn't settled: at a charge of 0, the search for a trapped electron found only one that has at most a quarter of its orbital on any one atom, and whose depth this method can't give. Such a carrier can still be a small polaron that one atom shares with its neighbours. By r²SCAN or r²SCAN+rVV10, with the self-interaction taken out, most that we examined had over two thirds of their orbital on seven atoms. It isn't known whether the defect can turn negative.", "At a charge of +1, it has 8 O at 2.45 to 2.64 Å, where Sr had 8 O at 2.52 to 2.70 Å.", "Where La has a partly filled d or f shell, its levels are less sure, since r²SCAN misplaces such a shell. At a charge of −1 the extra electrons spread widely from each of the search's usual starting structures that settled in PBEsol, whose conduction band lies too low. So four distorted starting structures were relaxed again at a k-point where that band lies 0.66 eV higher. None gave a settled structure with those electrons localised in the gap. A DX centre isn't ruled out.", "These further numbers aren't settled. A state at a charge of 0 isn't counted, since a carrier might trap itself more deeply. If it is counted, then by r²SCAN's own states, at +1, 0 and −1, (+1/0) lies 0.01 eV below the conduction-band bottom. A carrier in a wide orbital is counted from its band edge there, and moves with it from r²SCAN to HSE06. The energy of an electron in a wide orbital depends on the cell. At its one k-point, the perfect crystal's lowest empty level lies 0.26 eV above the conduction-band bottom. At a charge of 0 the search for a trapped electron found one that is bound by 0.39 eV, but only 19% of it lies on its leading atom. The distortion that traps the electron costs 0.45 eV, so that its light would peak at 4.31 eV.", "These numbers aren't settled, and are only for information. With the Fermi level at the valence-band top, the formation energy came out at 1.05 eV or less at a charge of 0. A bound isn't a run's energy, but that of the next charge with a weakly bound carrier added.", "With the Fermi level at the valence-band top, the formation energy is 6.45 eV at a charge of −1. By these runs that charge is never stable, and in a larger cell the defect may not keep it.", "O₂ is taken as no richer than at 1000 K and 1 bar, and all else is at 0 K. With the Fermi level less than 4.07 eV above the valence-band top its energy is below zero, so it would form until it had pushed the Fermi level back.", "Only the nearest neighbours are listed, so longer bonds may be left out. HSE06 often makes so wide a gap too narrow, by a few tenths of an eV or, in the widest, by over 2 eV, so levels may lie further from one edge or both than is given, and one just inside the true gap may be missed. The edges' error also passes into the formation energies of charged states, and of those with a shallow or localised carrier.", "The remaining notes are on the crystal's structure and ground state.", "Only estimates put some other structures of this formula higher, so one may still be lower. They rest partly on a stored DFT result in ABINIT's r²SCAN, shifted by a fit to the scale of our DFT code's r²SCAN, and partly on a structure that a learned potential relaxed, and DFT didn't."], "on_the_method": {"known_error": "Twenty donors' levels were 0.15 eV from measured ones on average, but the seven deeper than 0.1 eV were 0.4 off and the worst 1.4; formation energies were 0.5 eV off for Schottky and Frenkel pairs, nearly all in halides, and a like calculation of neutral oxygen vacancies was 0.8 eV off."}}, "run_times": {"this_property": ["Our DFT code, r²SCAN single point (28 atoms, 24 k-points): 12 s on 4 vCPUs (AMD EPYC).", "Our DFT code, HSE06 single point with band energies (28 atoms, 24 k-points, bands at 1 k-point): 1.9 min on 16 vCPUs (AMD EPYC).", "Our DFT code, r²SCAN single point with band energies (28 atoms, 81 k-points, bands at 4 k-points): 7 s on 16 vCPUs (AMD EPYC).", "Our DFT code, r²SCAN DFPT Γ-point phonons, permittivity and Born charges with their ground state (28 atoms, 24 k-points, further k-points of its own for the field's response): 60 s on 16 vCPUs (AMD EPYC).", "pydefect, finite-size charge corrections, 16 runs: 2 to 5 s each on 4 vCPUs (AMD EPYC), summing to 45 s.", "Its runs, timed or not, include those on the perfect crystal, and any on an element, but not those behind its hull of competing phases."]}}